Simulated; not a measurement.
{"formula": "Mg2NiCuGe2", "space_group": "Ibam", "property": "relaxed structure and formation energy", "method": {"name": "r²SCAN", "program": "dft", "known_error": "On alloys and other crystals with few anions or none in our tests, it missed measured formation enthalpies by 0.05 eV per atom and volumes by 1.5% on average. Its competing phases and elements may have used any of our builds. Put on one zero, their energies agreed within 0.13 meV per atom in nine of ten, but about one magnetic run in fifty ended in another state."}, "notes": ["A learned potential took the relaxation's first steps, and DFT finished it. No distortion of lower symmetry was looked for, except any that an order of spins or orbitals brings, so the crystal may be unstable against one.", "The hull is built from a list of measured and predicted phases of these elements, in the same method. Most of those were relaxed by a learned potential and then loosely by DFT, which in a few left the potential's cell as it was.", "In our tests the cohesive energies of 22 transition metals missed by 0.4 eV per atom on average, and a compound carries its elements' errors in proportion.", "The states at the Fermi level are averaged over about 0.1 eV.", "Our list of phases has no other structure of this formula, so none was compared."], "structure": {"cell": {"a": 5.583, "b": 12.309, "c": 5.576}, "sites": [["Mg", "8j", 0.2463, 0.3402, 0], ["Ni", "4a", 0, 0, 0.25], ["Cu", "4b", 0.5, 0, 0.25], ["Ge", "8j", 0.2379, 0.1172, 0]], "relaxed_in": "r²SCAN", "before_relaxation": {"source": "a calculated one from the Alexandria database", "space_group": "Ibam", "cell": {"a": 5.653, "b": 12.39, "c": 5.631}, "sites": [["Mg", "8j", 0.2456, 0.3405, 0], ["Ni", "4a", 0, 0, 0.25], ["Cu", "4b", 0.5, 0, 0.25], ["Ge", "8j", 0.2368, 0.1179, 0]]}}, "values": {"formation_energy_eV_per_atom": -0.26, "energy_above_hull_meV_per_atom": 21, "cohesive_energy_eV_per_atom": 3.55, "band_gap_eV": 0.0, "states_at_fermi_level_per_eV_per_atom": 0.44, "unenhanced_sommerfeld_coefficient_mJ_per_K2_per_mol_of_atoms": 1.03, "density_g_per_cm3": 5.48, "volume_Å3_per_atom": 15.97, "magnetic_order": "none", "dimensions_of_bonding": 3, "is_polar": false, "nearest_neighbours_Å": {"Ni–Ge": 2.41, "Cu–Ge": 2.48, "Mg–Ge": 2.75}, "neighbours": {"Mg": "5 Ge at 2.75 to 2.89 Å, 2 Cu at 2.78 Å and 2 Ni at 2.80 Å [1 more Ge at 3.41 Å]", "Ni": "4 Ge at 2.41 Å, 2 Ni at 2.79 Å, 2 Cu at 2.79 Å and 4 Mg at 2.80 Å", "Cu": "4 Ge at 2.48 Å, 4 Mg at 2.78 Å, 2 Cu at 2.79 Å and 2 Ni at 2.79 Å", "Ge": "2 Ni at 2.41 Å, 2 Cu at 2.48 Å and 5 Mg at 2.75 to 2.89 Å [1 more Mg at 3.41 Å]"}, "shortest_distances_of_other_pairs_Å": {"Mg–Mg": 3.56, "Ge–Ge": 3.85}, "lowest_mixture_of_other_formulas": [{"formula": "MgNiGe", "space_group": "Pnma", "share_of_atoms": 0.5, "formation_energy_eV_per_atom": -0.363, "structure_is_from": "the Materials Project"}, {"formula": "Mg2Cu3Ge", "space_group": "P6_3/mmc", "share_of_atoms": 0.333, "formation_energy_eV_per_atom": -0.211, "structure_is_from": "the Materials Project"}, {"formula": "Mg2Ge", "space_group": "Fm-3m", "share_of_atoms": 0.083, "formation_energy_eV_per_atom": -0.351, "structure_is_from": "the Materials Project"}, {"formula": "Ge", "share_of_atoms": 0.083}], "energy_above_that_mixture_meV_per_atom": 21}, "notes_on_the_results": {"notes": ["The formation energy is relative to hcp Mg, ferromagnetic fcc Ni, fcc Cu and diamond Ge.", "No lower state came from starting with parallel or opposed spins."]}, "run_times": {"relaxation_and_ground_state": ["The learned potential PET-OMat, first guess at the structure, which DFT may not use (12 atoms): 10 s on 4 vCPUs (AMD EPYC).", "r²SCAN single point, 8 runs (12 atoms): from 15 s (200 k-points, light settings) to 38 s (200 k-points, spin-polarised, light settings) on 4 vCPUs (AMD EPYC), summing to 3.1 min.", "r²SCAN single point, 5 runs: from 9 s (12 atoms, 480 k-points) to 64 s (24 atoms, 120 k-points, spin-polarised, light settings) on 16 vCPUs, summing to 3.0 min.", "r²SCAN relaxation (12 atoms, 200 k-points, 5 steps): 11 s on 16 vCPUs (AMD EPYC).", "r²SCAN single point with band energies (12 atoms, 245 k-points, bands at 195 k-points): 15 s on 16 vCPUs (AMD EPYC).", "Together these used 67 vCPU-minutes."]}}